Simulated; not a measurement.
{"formula": "Ba4Mg3Ag2", "space_group": "C2/m", "property": "magnetic ground state among collinear orders", "method": {"name": "r²SCAN", "program": "dft", "known_error": "On metals with no moment on V to Ni or in an f shell in our tests, it told rightly whether a magnet has a net moment or is an antiferromagnet in 4 of 7, gave moments to 7 of 18 that have no magnetic order, and made weak magnets' moments several times too large. Its competing phases and elements may have used any of our builds. Put on one zero, their energies agreed within 0.13 meV per atom in nine of ten, but about one magnetic run in fifty ended in another state."}, "notes": ["The moments are spins alone, and a site's is that within a sphere whose radius is about 0.4 of its atom's shortest bond.", "A label such as Ba2 counts that element's sites, in the structure's order.", "The polarisation is averaged over about 0.1 eV."], "caution": "Some of these results are doubtful; see the notes after them.", "structure": {"cell": {"a": 18.726, "b": 4.546, "c": 8.577, "beta": 110.91}, "sites": [["Ba", "4i", 0.2295, 0, 0.1917], ["Ba", "4i", 0.423, 0, 0.6245], ["Mg", "2a", 0, 0, 0], ["Mg", "4i", 0.0936, 0, 0.7516], ["Ag", "4i", 0.4087, 0, 0.0468]], "relaxed_in": "r²SCAN", "starting_structure": "a calculated one from the Alexandria database"}, "values": {"magnetic_order": "ferrimagnetic", "kind_of_order_is_decided_in_this_method": false, "net_moment_μB_per_formula_unit": 0.19, "magnetisation_T": 0.006, "site_moments_μB": {"Ba2": [0.05, -0.01], "Mg2": [0.03, -0.03]}, "spin_polarisation_at_fermi_level_percent": 4, "list_of_orders": [{"order": "parallel spins", "energy_meV_per_magnetic_atom": -21}, {"order": "no moments", "energy_meV_per_magnetic_atom": 0}]}, "ground_state": {"method": "r²SCAN", "program": "dft", "energy_above_hull_meV_per_atom": 41}, "notes_on_the_results": {"notes": ["By their coarse meshes of k-points, the list's energies can be several meV off.", "The magnetic order is undecided, since a rougher run with opposed spins, which are slight within the atomic spheres, ended near or below parallel spins and wasn't followed up. The values are for the lowest of the other states. Spins are parallel out to 3.75 Å, and opposed in all of the Ba2–Mg2 pairs at 3.87 Å and in all of the Mg2–Mg2 pairs at 4.48 Å. DFT often gives a metal weak moments that the real one lacks, so this one's may not be real.", "No state is clearly lower than this one, of those found from seven collinear starts. The list's distances and energies, per magnetic atom, are from rougher runs with fewer k-points, on the structure relaxed from parallel spins. With the two compared states relaxed and with the full k-points, the best other state whose large spins aren't parallel lies 21 meV per magnetic atom higher. One rougher run, whose opposed spins are slight within the atomic spheres, ended level with parallel spins, and isn't counted among the other states. So parallel spins may lead by less or not at all. The atoms that count as magnetic here are 1/4 of the Ba and 2/3 of the Mg."]}}